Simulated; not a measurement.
{"formula": "MgCd4S5", "space_group": "I-4", "property": "point defect", "of": {"defect": "Mg vacancy"}, "method": {"name": "HSE06 supercell at one k-point, with the atoms held where r²SCAN+rVV10 left them after a search in PBEsol, and corrected for its size", "program": "VASP 6.6.1, with our DFT code for the band gap and the permittivities, and pydefect 0.10.1 for the correction", "known_error": "This sort of defect wasn't checked systematically, but donors' levels deeper than 0.1 eV were 0.3 eV from measured ones on average, and anion vacancies' 0.5 eV; it binds localised holes less deeply than our study in r²SCAN, by up to 2 eV in the widest gaps."}, "notes": ["Charges from +4 to −2 were calculated, in a supercell of 50 atoms whose images lie 10.9 Å apart. There, at one mean-value k-point, away from Γ, VASP relaxed 42 defect structures with PBEsol, and then, with r²SCAN+rVV10, the best at each charge that the defect held. A relaxation stops, often at its first step in the second functional, once it is predicted to gain under 4 meV more in the first or 8 meV in the second, and that gain is counted. One that runs out of steps may have up to 50 meV left. The size correction (after Kumagai and Oba) uses a static permittivity of 8.2.", "Only the nearest neighbours are listed, so longer bonds may be left out.", "The remaining notes are on the crystal's structure and ground state.", "The gap in r²SCAN+rVV10 is typically 20 to 30% too narrow, by our tests."], "caution": "Some of these results are doubtful; see the notes after them.", "values": {"host_band_gap_eV": 2.58, "stable_charges": null, "transition_levels": [{"charges": "+4/+2", "above_valence_band_eV": null, "below_conduction_band_eV": null}, {"charges": "+2/0", "above_valence_band_eV": 0.85, "below_conduction_band_eV": 1.73}, {"charges": "0/-2", "above_valence_band_eV": 1.29, "below_conduction_band_eV": 1.29}]}, "structure": {"cell": {"a": 9.181, "c": 5.81}, "sites": [["Mg", "2a", 0, 0, 0], ["Cd", "8g", 0.1005, 0.2981, 0.5008], ["S", "2c", 0, 0.5, 0.25], ["S", "8g", 0.0966, 0.8053, 0.7585]], "relaxed_in": "r²SCAN+rVV10", "starting_structure": "a calculated one, made by putting other elements into a structure from the Materials Project or the Crystallography Open Database and relaxing it with the learned potential PET-OMat"}, "ground_state": {"method": "r²SCAN+rVV10", "program": "our DFT code", "energy_above_hull_meV_per_atom": 14, "magnetic_order": "none"}, "notes_on_the_results": {"notes": ["VASP then ran HSE06 on five of the defect's structures and on the perfect cell, with the atoms held. Those are the states that were stable in r²SCAN or might become so, and the hybrid hasn't tested any other charge. The valence-band top is the perfect cell's highest level, moved by r²SCAN's step from its k-point to the true top, and the gap of 2.6 eV is HSE06's by our DFT code.", "As the Fermi level rises through the gap, the defect's charge seems to go from +4 to +2, then 0, then −2. (+4/+2) isn't settled: at a charge of +3, no state was found that holds its electron, but with a calculated band mass of 0.2 free-electron masses that would be bound too tightly for a hydrogen-like model. Whatever that state's energy, the charges +4 and +2 cross 0.18 eV above the valence-band top and 2.41 eV below the conduction-band bottom. The charge of +2 may not be stable at all, since the state at a charge of +3 may lie lower. (+2/0) lies 0.85 eV above the valence-band top and 1.73 eV below the conduction-band bottom. It takes more than one electron at once, and there the charge +1 lies at most 0.85 eV higher (which is what a free hole adds to the charge of 0), so the size of any negative U isn't known. (0/−2) lies 1.29 eV above the valence-band top and 1.29 eV below the conduction-band bottom. It takes more than one electron at once (negative U), and there the charge −1 lies 0.22 eV higher.", "Counting from the valence-band top, the study from r²SCAN+rVV10's energies, in the same gap, has (+4/+2) unsettled at 0.02 eV; (+2/0) at 0.73 eV; (0/−1) unsettled at 0.87 eV; (−1/−2) at 1.40 eV. That study's energy at a charge of −1 isn't plain r²SCAN's, whose self-interaction tends to spread a carrier. The trapped hole's energy is taken from its orbital, as calculated in the same structure without that carrier.", "At a charge of −2, its 4 nearest S (at first 2.44 Å away) move about 0.15 Å inwards. At a charge of 0, one S atom nearby moves 1.0 Å, and then has 1 S at 2.10 Å, while one other S atom moves 0.9 Å. At a charge of +2, one S atom nearby moves 2.2 Å, into the empty site, and then has 2 S at 2.10 Å. At a charge of +4, one S atom nearby moves 2.1 Å, into the empty site, and then has 2 S at 1.99 to 2.11 Å, while one other S atom moves 2.0 Å towards the site, and 4 atoms have between them formed 3 S–S bonds of 1.99 to 2.11 Å.", "With self-interaction taken out, the study in r²SCAN traps a hole 1.40 eV from the valence-band top, at a charge of −1. Methods can differ by half an eV or more on such a carrier, even on one structure.", "At a charge of 0 at least one starting structure didn't settle, or rearranged the whole cell, and is left out. At a charge of 0 or above, the vacancy's holes can bond the anions around it in many ways. So further starting structures brought those anions together, or moved one towards the empty site. The most promising new structures, if any, were also relaxed in r²SCAN+rVV10, and count where it finds them clearly lower. A still lower one isn't ruled out.", "HSE06 often makes so wide a gap too narrow, by a few tenths of an eV or, in the widest, by over 2 eV, so levels may lie further from one edge or both than is given, and one just inside the true gap may be missed."]}, "run_times": {"this_property": ["Our DFT code, r²SCAN single point, 2 runs (10 atoms): 8 s (45 k-points) and 16 s (160 k-points) on 4 vCPUs (AMD EPYC).", "Our DFT code, r²SCAN single point with band energies, 2 runs (10 atoms, 45 k-points): 8 s (bands at 3 k-points) and 15 s (bands at 42 k-points) on 4 vCPUs (AMD EPYC).", "Our DFT code, HSE06 single point (10 atoms, 45 k-points): 36 s on 16 vCPUs (AMD EPYC).", "Our DFT code, r²SCAN single point with band energies (10 atoms, 5×5×5 k-mesh, bands at 4 k-points): 12 s on 4 vCPUs (AMD EPYC).", "Our DFT code, r²SCAN DFPT Γ-point phonons, permittivity and Born charges with their ground state (10 atoms, 81 k-points, further k-points of its own for the field's response): 50 s on 16 vCPUs (AMD EPYC).", "pydefect, finite-size charge corrections, 52 runs: 2 to 4 s each on 4 vCPUs, summing to 2.0 min.", "Its runs, timed or not, include those on the perfect crystal, and the semilocal search for the defect's structures."]}}